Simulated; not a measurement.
{"material": "TiN(001) on Li₃PO₄(010) (lithiophosphate structure)", "family": "metal films on oxides and halides", "design": {"metal": "TiN(001)", "substrate": "Li3PO4(010)"}, "interface": "TiN(001) on Li₃PO₄(010) (lithiophosphate structure)", "metal_structure": "rock salt", "model": "A clean film on a clean face, at 0 K. It is strained to a common cell with at least six of its atoms to a layer, and never to a smaller one or a multiple of that, even where the two lattices match, so it usually meets the face at many different sites. The work of adhesion is the work to part them, or twice the metal's surface energy if that is less. The contact angle follows from it by the Young–Dupré equation.", "method": "r²SCAN+rVV10 with PAW at 450 eV, in the DFT code. The learned potential PET-MAD searched for the face's reconstruction and the film's placing, and DFT relaxed the lowest that it found, with the ceramic's lower half held and the film's outer layers rigid. There is no dipole correction. Each material's crystal and surface energy, and an insulator's band edges, were calculated once beforehand, and aren't among this design's timed runs.", "check_against_measurements": {"summary": "The work of adhesion was compared with published wetting, mostly read at second hand (Harding 1970, Ogino 1973, Li 1992, Gladkikh 2015, and others). Nearly all is of liquid drops, whose works were divided by 0.78, the median ratio of the liquids' measured tensions to the calculated surface energies. On 46 pairs, changes were 0.73 J/m² off, against 0.84 for predicting none, but changes of substrate alone were no better than predicting none, and Fe, Co and Ni on silica came out about 1 J/m² too low. So the least change is supported only for a change of metal. A single contact angle, fitted to all pairs, does better, at 0.60. Pairs that reacted in the laboratory were left out, though some are allowed here, such as Ti on MgO. The angle was not scored, and the height and the barrier are unchecked. Three pairs that were found later, on Y₂O₃ and BaTiO₃, were missed by 0.4 to 0.6 J/m², and leave those figures nearly as they are. Only 16 of the listed crystals were compared, so the rest are unchecked, as are films of Sb, Bi and compounds.", "properties": {"work of adhesion": {"bar": "missed, with an error in a change of 0.73 J/m² where at most 0.45 was allowed, and 73% of signs right where 80% were needed", "least_change_taken_as_resolved": "0.8 J/m²"}}, "failed": {"a work of adhesion's change between two substrates": "an error in a change of 0.68 J/m², against a bar of 0.45 and 0.60 for predicting no change"}}, "warnings": ["The film is perfectly ordered, and none of its elements is let gather at a face. Its contact angle is only formal."], "work_of_adhesion_J_per_m2": 0.63, "work_to_part_J_per_m2": 0.63, "work_to_part_before_sides_relax_J_per_m2": 0.84, "work_to_part_by_PET_MAD_J_per_m2": 0.43, "given_back_as_sides_relax_J_per_m2": {"film": 0.13, "ceramic": 0.08}, "contact_angle_degrees": 130, "metal_surface_energy_J_per_m2": 1.78, "ceramic_surface_energy_mean_of_both_faces_J_per_m2": 0.69, "first_layer_above_highest_ceramic_atom_angstrom": 2.37, "first_layer_to_nearest_ceramic_atom": {"N–Li": {"least_angstrom": 2.66, "mean_angstrom": 3.11, "film_atoms": 10, "film_atoms_near_the_least": 4, "near_means_within_angstrom": 0.35}, "N–O": {"least_angstrom": 2.88, "mean_angstrom": 3.09, "film_atoms": 10, "film_atoms_near_the_least": 8, "near_means_within_angstrom": 0.35}, "N–P": {"least_angstrom": 3.12, "mean_angstrom": 3.95, "film_atoms": 10, "film_atoms_near_the_least": 3, "near_means_within_angstrom": 0.35}, "Ti–Li": {"least_angstrom": 2.79, "mean_angstrom": 2.91, "film_atoms": 10, "film_atoms_near_the_least": 10, "near_means_within_angstrom": 0.35}, "Ti–O": {"least_angstrom": 2.36, "mean_angstrom": 2.87, "film_atoms": 10, "film_atoms_near_the_least": 5, "near_means_within_angstrom": 0.35}, "Ti–P": {"least_angstrom": 3.45, "mean_angstrom": 3.8, "film_atoms": 10, "film_atoms_near_the_least": 6, "near_means_within_angstrom": 0.35}}, "in_the_top_angstrom_of_a_cell_of_the_bare_face": "3 O, 3 Li and 1 P", "area_angstrom2": 87.5, "film_principal_strains": [0.0135, -0.0332], "angle_as_laid_between_film_shortest_in_plane_bond_and_face_shortest_repeat_degrees": 46.4, "k_mesh": [4, 2, 1], "electron_barrier_with_HSE06_edges_eV": 2.6, "ceramic_HSE06_gap_on_its_mesh_eV": 8.09, "barrier_range_over_the_middle_atoms_eV": 0.55, "barrier_definition": "The bulk's HSE06 conduction edge, lined up on the electrostatic potential at the slab's middle atoms, less the slab's r²SCAN+rVV10 Fermi level. The range is the span of those atoms' line-ups. That span is between single sites of a thin, relaxed slab, and isn't the mean's error. In 173 test designs the innermost atoms alone moved the mean by at most about 0.25 eV.", "bulk_HSE06_and_r2SCAN_edges_seconds_on_16_CPUs": 37, "crystals": ["Li₃PO₄ is indexed in Pmn21, with a = 6.056 Å, b = 5.193 Å, c = 4.814 Å, as DFT relaxed it. It started from the Crystallography Open Database's entry 9012500, which PET-MAD relaxed first."], "structure_relaxed_by_PET_MAD": {"cell_angstrom": [[0.0, 6.056, 0.0], [-14.442, 0.0, 0.0], [0.0, 0.0, 28.311]], "elements": ["Li", "Li", "Li", "Li", "Li", "Li", "O", "O", "O", "O", "O", "O", "O", "O", "O", "P", "P", "P", "Li", "Li", "Li", "O", "O", "O", "O", "O", "O", "Li", "Li", "Li", "P", "P", "P", "O", "O", "O", "O", "O", "O", "O", "O", "O", "Li", "Li", "Li", "Li", "Li", "Li", "Li", "Li", "Li", "Li", "Li", "Li", "O", "O", "O", "O", "O", "O", "O", "O", "O", "P", "P", "P", "Li", "Li", "Li", "O", "O", "O", "O", "O", "O", "Li", "Li", "Li", "P", "P", "P", "O", "O", "O", "O", "O", "O", "O", "O", "O", "Li", "Li", "Li", "Li", "Li", "Li", "Ti", "Ti", "Ti", "Ti", "Ti", "Ti", "Ti", "Ti", "Ti", "Ti", "N", "N", "N", "N", "N", "N", "N", "N", "N", "N", "Ti", "Ti", "Ti", "Ti", "Ti", "Ti", "Ti", "Ti", "Ti", "Ti", "N", "N", "N", "N", "N", "N", "N", "N", "N", "N", "Ti", "Ti", "Ti", "Ti", "Ti", "Ti", "Ti", "Ti", "Ti", "Ti", "N", "N", "N", "N", "N", "N", "N", "N", "N", "N", "Ti", "Ti", "Ti", "Ti", "Ti", "Ti", "Ti", "Ti", "Ti", "Ti", "N", "N", "N", "N", "N", "N", "N", "N", "N", "N"], "positions_angstrom": [[-9.55, 1.494, 5.554], [-4.736, 1.494, 5.554], [-14.364, 1.494, 5.554], [-9.55, 4.559, 5.559], [-4.736, 4.559, 5.559], [-14.364, 4.559, 5.559], [-7.692, 1.28, 5.5], [-2.878, 1.28, 5.5], [-12.506, 1.28, 5.5], [-7.691, 4.775, 5.501], [-2.877, 4.775, 5.501], [-12.505, 4.775, 5.501], [-5.634, 0.001, 6.161], [-0.82, 0.001, 6.161], [-10.448, 0.001, 6.161], [-7.188, 6.056, 6.186], [-2.374, 6.056, 6.186], [-12.002, 6.056, 6.186], [-7.221, 3.028, 6.254], [-2.407, 3.028, 6.254], [-12.035, 3.028, 6.254], [-5.253, 3.028, 6.551], [-0.439, 3.028, 6.551], [-10.067, 3.028, 6.551], [-7.653, 6.055, 7.674], [-2.839, 6.055, 7.674], [-12.467, 6.055, 7.674], [-9.625, 6.056, 7.948], [-4.811, 6.056, 7.948], [-14.439, 6.056, 7.948], [-9.577, 3.028, 8.024], [-4.763, 3.028, 8.024], [-14.391, 3.028, 8.024], [-8.04, 3.029, 8.049], [-3.226, 3.029, 8.049], [-12.854, 3.029, 8.049], [-5.282, 1.761, 8.741], [-0.468, 1.761, 8.741], [-10.096, 1.761, 8.741], [-5.282, 4.295, 8.741], [-0.468, 4.295, 8.741], [-10.096, 4.295, 8.741], [-7.213, 1.497, 8.813], [-2.399, 1.497, 8.813], [-12.027, 1.497, 8.813], [-7.213, 4.559, 8.813], [-2.399, 4.559, 8.813], [-12.027, 4.559, 8.813], [-9.592, 1.538, 10.558], [-4.802, 1.536, 10.614], [-14.492, 1.547, 10.625], [-9.594, 4.528, 10.56], [-4.803, 4.53, 10.617], [-14.494, 4.524, 10.627], [-7.66, 1.273, 10.658], [-2.858, 1.278, 10.755], [-12.539, 1.277, 10.689], [-7.658, 4.792, 10.659], [-2.853, 4.787, 10.757], [-12.536, 4.79, 10.69], [-5.613, 0.007, 11.412], [-0.816, 0.01, 11.498], [-10.453, 0.008, 11.326], [-7.152, 0.005, 11.375], [-2.359, 0.006, 11.473], [-11.991, 0.007, 11.363], [-7.132, 3.032, 11.364], [-2.514, 3.03, 11.567], [-12.05, 3.033, 11.375], [-5.231, 3.031, 11.865], [-0.503, 3.037, 11.934], [-10.129, 3.03, 11.751], [-7.685, 0.004, 12.826], [-2.871, 0.006, 12.943], [-12.422, 0.008, 12.859], [-9.576, 0.013, 13.078], [-4.871, 0.018, 13.27], [-14.333, 0.019, 13.256], [-9.489, 3.039, 13.156], [-4.885, 3.042, 13.374], [-14.336, 3.047, 13.35], [-7.965, 3.032, 13.053], [-3.33, 3.029, 13.477], [-12.8, 3.036, 13.243], [-5.471, 1.775, 14.067], [-0.37, 1.774, 14.119], [-9.916, 1.76, 13.93], [-5.456, 4.326, 14.043], [-0.364, 4.33, 14.102], [-9.914, 4.33, 13.91], [-7.333, 1.493, 13.874], [-2.262, 1.514, 13.907], [-11.802, 1.541, 13.695], [-7.324, 4.565, 13.868], [-2.263, 4.54, 13.899], [-11.8, 4.528, 13.69], [-11.892, 1.573, 16.641], [-9.031, 1.577, 16.505], [-6.072, 1.584, 16.467], [-3.228, 1.574, 16.633], [-14.772, 1.58, 16.431], [-11.892, 4.603, 16.64], [-9.029, 4.596, 16.509], [-6.074, 4.592, 16.477], [-3.228, 4.603, 16.634], [-14.772, 4.59, 16.435], [-10.47, 3.088, 16.492], [-7.555, 3.091, 16.307], [-4.638, 3.088, 16.503], [-1.801, 3.089, 16.408], [-13.315, 3.088, 16.427], [-10.467, 0.059, 16.426], [-7.55, 0.062, 16.247], [-4.645, 0.059, 16.436], [-1.798, 0.061, 16.31], [-13.318, 0.059, 16.367], [-13.367, 3.088, 18.584], [-10.422, 3.088, 18.605], [-7.552, 3.087, 18.513], [-4.691, 3.088, 18.608], [-1.752, 3.088, 18.575], [-13.369, 0.06, 18.569], [-10.419, 0.06, 18.59], [-7.551, 0.062, 18.497], [-4.694, 0.061, 18.588], [-1.749, 0.061, 18.554], [-11.892, 1.57, 18.596], [-8.99, 1.573, 18.541], [-6.116, 1.573, 18.536], [-3.218, 1.57, 18.594], [-14.778, 1.573, 18.536], [-11.892, 4.605, 18.596], [-8.989, 4.603, 18.542], [-6.117, 4.603, 18.537], [-3.219, 4.606, 18.594], [-14.778, 4.602, 18.535], [-11.887, 1.576, 20.698], [-8.999, 1.576, 20.698], [-6.11, 1.576, 20.698], [-3.222, 1.576, 20.698], [-14.776, 1.576, 20.698], [-11.887, 4.604, 20.698], [-8.999, 4.604, 20.698], [-6.11, 4.604, 20.698], [-3.222, 4.604, 20.698], [-14.776, 4.604, 20.698], [-10.443, 3.09, 20.698], [-7.554, 3.09, 20.698], [-4.666, 3.09, 20.698], [-1.778, 3.09, 20.698], [-13.331, 3.09, 20.698], [-10.443, 0.062, 20.698], [-7.554, 0.062, 20.698], [-4.666, 0.062, 20.698], [-1.778, 0.062, 20.698], [-13.331, 0.062, 20.698], [-13.331, 3.09, 22.811], [-10.443, 3.09, 22.811], [-7.554, 3.09, 22.811], [-4.666, 3.09, 22.811], [-1.778, 3.09, 22.811], [-13.331, 0.062, 22.811], [-10.443, 0.062, 22.811], [-7.554, 0.062, 22.811], [-4.666, 0.062, 22.811], [-1.778, 0.062, 22.811], [-11.887, 1.576, 22.811], [-8.999, 1.576, 22.811], [-6.11, 1.576, 22.811], [-3.222, 1.576, 22.811], [-14.776, 1.576, 22.811], [-11.887, 4.604, 22.811], [-8.999, 4.604, 22.811], [-6.11, 4.604, 22.811], [-3.222, 4.604, 22.811], [-14.776, 4.604, 22.811]]}, "structure_relaxed_by_DFT": {"cell_angstrom": [[0.0, 6.056, 0.0], [-14.442, 0.0, 0.0], [0.0, 0.0, 28.311]], "elements": ["Li", "Li", "Li", "Li", "Li", "Li", "O", "O", "O", "O", "O", "O", "O", "O", "O", "P", "P", "P", "Li", "Li", "Li", "O", "O", "O", "O", "O", "O", "Li", "Li", "Li", "P", "P", "P", "O", "O", "O", "O", "O", "O", "O", "O", "O", "Li", "Li", "Li", "Li", "Li", "Li", "Li", "Li", "Li", "Li", "Li", "Li", "O", "O", "O", "O", "O", "O", "O", "O", "O", "P", "P", "P", "Li", "Li", "Li", "O", "O", "O", "O", "O", "O", "Li", "Li", "Li", "P", "P", "P", "O", "O", "O", "O", "O", "O", "O", "O", "O", "Li", "Li", "Li", "Li", "Li", "Li", "Ti", "Ti", "Ti", "Ti", "Ti", "Ti", "Ti", "Ti", "Ti", "Ti", "N", "N", "N", "N", "N", "N", "N", "N", "N", "N", "Ti", "Ti", "Ti", "Ti", "Ti", "Ti", "Ti", "Ti", "Ti", "Ti", "N", "N", "N", "N", "N", "N", "N", "N", "N", "N", "Ti", "Ti", "Ti", "Ti", "Ti", "Ti", "Ti", "Ti", "Ti", "Ti", "N", "N", "N", "N", "N", "N", "N", "N", "N", "N", "Ti", "Ti", "Ti", "Ti", "Ti", "Ti", "Ti", "Ti", "Ti", "Ti", "N", "N", "N", "N", "N", "N", "N", "N", "N", "N"], "positions_angstrom": [[-9.55, 1.494, 5.554], [-4.736, 1.494, 5.554], [-14.364, 1.494, 5.554], [-9.55, 4.559, 5.559], [-4.736, 4.559, 5.559], [-14.364, 4.559, 5.559], [-7.692, 1.28, 5.5], [-2.878, 1.28, 5.5], [-12.506, 1.28, 5.5], [-7.691, 4.775, 5.501], [-2.877, 4.775, 5.501], [-12.505, 4.775, 5.501], [-5.634, 0.001, 6.161], [-0.82, 0.001, 6.161], [-10.448, 0.001, 6.161], [-7.188, 6.056, 6.186], [-2.374, 6.056, 6.186], [-12.002, 6.056, 6.186], [-7.221, 3.028, 6.254], [-2.407, 3.028, 6.254], [-12.035, 3.028, 6.254], [-5.253, 3.028, 6.551], [-0.439, 3.028, 6.551], [-10.067, 3.028, 6.551], [-7.653, 6.055, 7.674], [-2.839, 6.055, 7.674], [-12.467, 6.055, 7.674], [-9.625, 6.056, 7.948], [-4.811, 6.056, 7.948], [-14.439, 6.056, 7.948], [-9.577, 3.028, 8.024], [-4.763, 3.028, 8.024], [-14.391, 3.028, 8.024], [-8.04, 3.029, 8.049], [-3.226, 3.029, 8.049], [-12.854, 3.029, 8.049], [-5.282, 1.761, 8.741], [-0.468, 1.761, 8.741], [-10.096, 1.761, 8.741], [-5.282, 4.295, 8.741], [-0.468, 4.295, 8.741], [-10.096, 4.295, 8.741], [-7.213, 1.497, 8.813], [-2.399, 1.497, 8.813], [-12.027, 1.497, 8.813], [-7.213, 4.559, 8.813], [-2.399, 4.559, 8.813], [-12.027, 4.559, 8.813], [-9.582, 1.541, 10.592], [-4.789, 1.538, 10.657], [-14.48, 1.55, 10.656], [-9.582, 4.529, 10.592], [-4.788, 4.53, 10.658], [-14.48, 4.52, 10.655], [-7.651, 1.272, 10.646], [-2.849, 1.274, 10.732], [-12.529, 1.275, 10.667], [-7.65, 4.796, 10.645], [-2.845, 4.79, 10.731], [-12.528, 4.794, 10.666], [-5.611, 0.008, 11.413], [-0.804, 0.008, 11.475], [-10.446, 0.008, 11.312], [-7.151, 0.006, 11.381], [-2.349, 0.004, 11.464], [-11.986, 0.007, 11.359], [-7.112, 3.034, 11.404], [-2.504, 3.031, 11.608], [-12.031, 3.034, 11.405], [-5.204, 3.035, 11.847], [-0.489, 3.038, 11.89], [-10.114, 3.035, 11.736], [-7.699, 0.006, 12.82], [-2.86, 0.0, 12.927], [-12.422, 0.007, 12.848], [-9.592, 0.015, 13.126], [-4.876, 0.018, 13.32], [-14.338, 0.018, 13.289], [-9.492, 3.041, 13.158], [-4.879, 3.042, 13.373], [-14.331, 3.045, 13.32], [-7.964, 3.034, 13.063], [-3.324, 3.026, 13.486], [-12.789, 3.035, 13.214], [-5.477, 1.774, 14.031], [-0.367, 1.772, 14.064], [-9.931, 1.761, 13.908], [-5.46, 4.326, 14.014], [-0.36, 4.327, 14.051], [-9.926, 4.331, 13.894], [-7.354, 1.484, 13.948], [-2.251, 1.49, 13.985], [-11.833, 1.528, 13.777], [-7.346, 4.574, 13.942], [-2.251, 4.551, 13.976], [-11.83, 4.536, 13.772], [-11.907, 1.574, 16.607], [-9.056, 1.573, 16.453], [-6.081, 1.579, 16.438], [-3.248, 1.577, 16.592], [-14.784, 1.575, 16.413], [-11.907, 4.599, 16.607], [-9.054, 4.594, 16.456], [-6.081, 4.588, 16.443], [-3.248, 4.598, 16.593], [-14.783, 4.588, 16.413], [-10.49, 3.084, 16.466], [-7.573, 3.086, 16.27], [-4.652, 3.085, 16.484], [-1.816, 3.086, 16.379], [-13.328, 3.084, 16.402], [-10.487, 0.055, 16.389], [-7.569, 0.057, 16.186], [-4.659, 0.055, 16.404], [-1.817, 0.058, 16.259], [-13.331, 0.056, 16.332], [-13.389, 3.085, 18.548], [-10.424, 3.085, 18.574], [-7.569, 3.084, 18.464], [-4.711, 3.085, 18.577], [-1.754, 3.085, 18.537], [-13.391, 0.057, 18.531], [-10.422, 0.058, 18.553], [-7.567, 0.058, 18.432], [-4.712, 0.058, 18.552], [-1.754, 0.058, 18.5], [-11.905, 1.569, 18.556], [-9.004, 1.57, 18.507], [-6.132, 1.57, 18.508], [-3.233, 1.569, 18.551], [-14.792, 1.57, 18.516], [-11.905, 4.602, 18.555], [-9.004, 4.6, 18.507], [-6.132, 4.601, 18.508], [-3.233, 4.602, 18.551], [-14.792, 4.6, 18.514], [-11.899, 1.571, 20.662], [-9.011, 1.571, 20.662], [-6.122, 1.571, 20.662], [-3.234, 1.571, 20.662], [-14.788, 1.571, 20.662], [-11.899, 4.6, 20.662], [-9.011, 4.6, 20.662], [-6.122, 4.6, 20.662], [-3.234, 4.6, 20.662], [-14.788, 4.6, 20.662], [-10.455, 3.085, 20.662], [-7.567, 3.085, 20.662], [-4.678, 3.085, 20.662], [-1.79, 3.085, 20.662], [-13.344, 3.085, 20.662], [-10.455, 0.057, 20.662], [-7.567, 0.057, 20.662], [-4.678, 0.057, 20.662], [-1.79, 0.057, 20.662], [-13.344, 0.057, 20.662], [-13.344, 3.085, 22.775], [-10.455, 3.085, 22.775], [-7.567, 3.085, 22.775], [-4.678, 3.085, 22.775], [-1.79, 3.085, 22.775], [-13.344, 0.057, 22.775], [-10.455, 0.057, 22.775], [-7.567, 0.057, 22.775], [-4.678, 0.057, 22.775], [-1.79, 0.057, 22.775], [-11.899, 1.571, 22.775], [-9.011, 1.571, 22.775], [-6.122, 1.571, 22.775], [-3.234, 1.571, 22.775], [-14.788, 1.571, 22.775], [-11.899, 4.6, 22.775], [-9.011, 4.6, 22.775], [-6.122, 4.6, 22.775], [-3.234, 4.6, 22.775], [-14.788, 4.6, 22.775]]}, "run_times": ["search of a film's placings with PET-MAD (176 atoms): 178 s on 16 vCPUs (AMD EPYC).", "r²SCAN+rVV10 relaxation of a slab, 5 runs (80 to 176 atoms): 43 to 404 s each on 16 vCPUs (AMD EPYC).", "r²SCAN+rVV10 levels of a slab (176 atoms): 85 s on 16 vCPUs (AMD EPYC)."]}